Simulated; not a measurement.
{"formula": "LaCo2In", "space_group": "Pmma", "property": "magnetic ground state among collinear orders", "method": {"name": "r²SCAN", "program": "dft", "known_error": "On metals of V to Ni other than oxides and halides in our tests, it told rightly whether a magnet has a net moment or is an antiferromagnet in 82 of 96, made strong magnets' net moments 14% too large on average, and gave moments to 13 of 22 that have no magnetic order. Its competing phases and elements may have used any of our builds. Put on one zero, their energies agreed within 0.13 meV per atom in nine of ten, but about one magnetic run in fifty ended in another state."}, "notes": ["The moments are spins alone, and a site's is that within a sphere whose radius is about 0.4 of its atom's shortest bond.", "A label such as Co1 counts that element's sites, in the structure's order.", "r²SCAN puts the magnetic metals Cr, Fe and Co too low in energy beside many of their compounds, so one that has been made can seem unstable, most of all where that element is among its competing phases.", "Plain r²SCAN's moments in the antiferromagnetic metals that we tested were about right where the measured ones are large, but 1 to 2 μB too high where those are about 2 μB or less. Plain r²SCAN also gives moments, small or large, to many metals that have no magnetic order."], "caution": "Some of these results are doubtful; see the notes after them.", "values": {"magnetic_order": "antiferromagnetic", "kind_of_order_is_decided_in_this_method": false, "net_moment_μB_per_formula_unit": 0.0, "site_moments_μB": {"La": [0.08, -0.08], "Co1": [1.95, -1.95], "Co2": [1.78, -1.78]}, "list_of_orders": [{"order": "the ground state's order (spins opposed in none of the Co1–Co2 pairs at 2.45 Å, none of the Co2–Co2 pairs at 2.81 Å and all at 7.17 Å)", "energy_meV_per_magnetic_atom": -1.2}, {"order": "parallel spins", "energy_meV_per_magnetic_atom": 0}, {"order": "spins opposed in 1/4 of the Co1–Co2 pairs at 2.45 Å, half of the Co2–Co2 pairs at 2.81 Å and half at 7.17 Å", "energy_meV_per_magnetic_atom": 126}, {"order": "spins opposed in all of the Co1–Co2 pairs at 2.45 Å, none of the Co2–Co2 pairs at 2.81 Å and none at 7.17 Å (1.1 to 1.6 μB on Co)", "energy_meV_per_magnetic_atom": 353}]}, "structure": {"cell": {"a": 5.301, "b": 3.989, "c": 7.625}, "sites": [["La", "2e", 0.25, 0, 0.2997], ["Co", "2b", 0, 0.5, 0], ["Co", "2e", 0.25, 0, 0.937], ["In", "2f", 0.25, 0.5, 0.6795]], "relaxed_in": "r²SCAN", "starting_structure": "a calculated one from the Alexandria database"}, "ground_state": {"method": "r²SCAN", "program": "dft", "energy_above_hull_meV_per_atom": 109}, "notes_on_the_results": {"notes": ["By their coarse meshes of k-points, the list's energies can be several meV off.", "The magnetic order is undecided, since the lowest states are too close to rank with confidence. One of them has a net moment of 3.6 μB per formula unit, and the values are for another. Spins are parallel out to 6.94 Å, and opposed in all of the Co2–Co2 pairs at 7.17 Å and in none of the Co1–Co2 pairs at 7.20 Å. The spins form alternating (001) layers, 7.6 Å apart.", "This is the lowest state found from 19 collinear starts. The list's distances and energies, per Co, are from rougher runs with fewer k-points, on the structure relaxed from parallel spins. With the two compared states relaxed and with the full k-points, this state lies 1.7 meV per Co below parallel spins. The list leaves out further states, from +146 up."]}}